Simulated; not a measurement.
{"property": "capture of carriers at a defect's level", "host": "α-Al₂O₃", "formula": "Al2O3", "space_group": "R-3c", "defect": "Zr on a site of Al next to Zr on a site of Al", "symbol": "Zr_Al–Zr_Al", "level": "(0/-1)", "series": ["Capture at the levels of Zr_Al–Zr_Al in α-Al₂O₃", "Capture at the (0/-1) level of Zr_Al in α-Al₂O₃, alone and with a neighbouring defect"], "method": "Every value is calculated by DFT, and not measured, in our plane-wave PAW DFT code. Each is under its method's name: the screened hybrid HSE06; DD-r²SCAN, which is r²SCAN with a share of 1/ε∞ = 0.322 of unscreened exact exchange; the middle-range hybrid HISS; or plain r²SCAN, whose gap is too narrow. The cell has 190 sites, on r²SCAN's lattice, with one mean-value k-point and smooth cutoffs centred on 510 eV (HSE06 and HISS) and 540 eV (DD-r²SCAN and r²SCAN). Each charge's start came from a search of many sites, shapes and spins in r²SCAN and HSE06, on an earlier build. HSE06 relaxed those starts. To find two states that a downhill path joins, one charge's structure is then given the other charge and relaxed. Each method relaxed both states at those spins, and followed each along the line through the minima, with closed shells kept unpolarised. Lower electronic states were searched for at both minima's structures, and not at the other points. The points take a looser SCF tolerance than the default, which moved a test's energy by under 0.2 meV. Where the carrier leaves its orbital on the defect, the difference of the two curves is extended as a straight line. Levels have Kumagai and Oba's correction (Phys. Rev. B 89, 195205), and count from that method's own band edges. The ions beyond the cell are added, as a second vibration that a point charge displaces, to the relaxation energies, Huang–Rhys factors, light, barriers and cross-sections. Cross-sections follow Alkauskas, Yan and Van de Walle (Phys. Rev. B 90, 075202), on each method's anharmonic curves. All take HSE06's electron–phonon coupling with the bands within 26 meV of the edge, uncorrected for the cell's charge, and a point charge's Sommerfeld factor at HSE06's harmonic mean mass. That analysis is by our own code. There is no spin–orbit coupling, dispersion term, vibrational entropy or narrowing of the gap by vibrations.", "lab_check": {"result": "This kind missed most of the marks that were set before it was compared with measurements. Only its levels passed. The figures are HSE06's, mostly for Si, Ge and GaN, and no gate oxide or silicon nitride was checked.", "levels": "Passed in HSE06 and DD-r²SCAN, and missed in the other two. 55 of 57 were found, and missed by 0.13 eV on average (10% of the gap), and by up to 0.67. DD-r²SCAN's missed by 0.13, HISS's by 0.18 and r²SCAN's by 0.28. Differences within a host missed by 0.14 eV, which is 90% of their mean size, though those over 0.2 eV had the right sign in 93% of pairs. The only three in oxides (Ga₂O₃ and ZnO) were all about 0.4 eV too shallow (34 to 71% of their depth). HSE06's gaps of GaN and AlN are 8% too narrow, and the other hybrids' 5 to 16% too wide. Oxides' gaps may be further off.", "relaxation_energies": "Missed. 20 were too large by 0.17 eV on average (53% of the measured mean), as an offset and not a factor, and the other hybrids' were larger still. In GaN about 0.07 eV of that comes from how the measured ones are defined. Changes within a host were good to 28%, and those over 0.1 eV had the right sign in 96% of pairs. Ten phonon energies were 37% too low, largely as they leave out the ions beyond the cell.", "light": "Missed. All 16 energies were too low, by 0.45 eV on average (17%; DD-r²SCAN's missed by 12% and HISS's by 11%) and by up to 1.3 in ZnO, though changes over 0.2 eV within a host all had the right sign. Ten widths in GaN were within 11% on average, but their order was unreliable.", "cross_sections": "Missed badly. 30 of 44 got a value. The 16 that release under three times their relaxation energy were off by a median factor of 10, and by up to 10⁵. The other 14 were off by a median factor of about 6,000, and by up to 10¹⁰ or more, nearly all too low, as were all 7 at attractive centres.", "barriers": "Missed. The cross-sections' own had a value for only 11, which missed by 0.02 eV on average, or as much as their size. Of the 16 classical barriers on the curves, 8 were under 0.1 eV, and the rest were 0.12 to 2.3 eV. So a high barrier or a small cross-section here doesn't show that the real capture is slow."}, "known_error": "A random sample, of 69 levels of 25 defects, was repeated in HSE06 in a cell about twice as large, at one k-point. In gaps over 2 eV the levels moved by 0.3% of the gap on average, the relaxation energies by 1.5% of their mean and the barriers by 5% of theirs. In narrower gaps those were 1.3%, 7% and 27%, the last mostly in a few cases. Cross-sections typically moved under twofold, but at worst by over 10⁵ (in Ge). By the later, fuller set of those repeats, about one in nine distances between the minima, and one in seven Huang–Rhys factors, moved by 10% or more. Searching 26 crossings in all coordinates changed their barriers by about 20% of their mean, and lowered 5 by over 0.1 eV. In a small cell, VASP's HSE06 repeated 172 sums of the two relaxation energies to 0.3% of their mean in the wider gaps, and to 0.5% in the narrower. In one more it ended in another electronic state, and was 55% higher. A barrier that rests on an extended curve is rough. Searching 61 defects again, with three times the random moves, found a lower state at 7 of their 183 stable charges (4%).", "definitions": "Q is the mass-weighted distance along the straight line from the higher charge's minimum (x = 0) to the lower's (x = 1). A charge's relaxation energy is its energy at the other's structure above its own minimum. Its phonon energy is from the cell's curvature along Q about that minimum, and its Huang–Rhys factor counts the phonons in its relaxation. A barrier on the curves is the least classical energy at which the two states meet, with the carrier at its band's edge. Tunnelling or a crossing off the line can make a real activation energy far lower, and a repulsive centre's field adds to it. Marcus's is (released − λ)²/4λ, for the mean relaxation energy λ, where the two are within twofold. A capture is inverted if it releases more than the final charge's relaxation energy. Light's energies are vertical ones, between the level and that band's edge. They're given where they lie in the gap and both charges keep the carrier on the defect, and don't show that it glows. A width is at half height, for a Gaussian. It takes one vibration along the line for all those in the cell, and so is narrower than they would give wherever soft and stiff ones both take part. A cross-section is for direct capture by many phonons alone, into one final structure, and is the coefficient over √(3kT/m), with the density-of-states mass. It leaves out capture through excited or hydrogen-like states, other vibrations, Auger capture and light, so a real one can be far larger. The carrier is taken to be in its band, though many oxides trap holes by themselves. A host's atom between the sites, with an empty site beside it, has sometimes just swung aside by about 1 Å, with its bonds whole. A small v is a vacancy.", "notes_with_values_in_HSE06_unless_they_name_another_method": ["Some of these results are doubtful; see the notes after them."], "band_gap_eV": {"HSE06": 8.11, "DD-r²SCAN": 10.15, "HISS": 9.45, "r²SCAN": 7.15}, "level_above_valence_band_eV": {"HSE06": 6.56, "DD-r²SCAN": 7.66, "HISS": 7.31, "r²SCAN": 5.71}, "distance_between_the_minima_u½Å": {"HSE06": 1.5, "DD-r²SCAN": 1.5, "HISS": 1.46, "r²SCAN": 1.57}, "longest_move_of_an_atom_Å": {"HSE06": 0.1, "DD-r²SCAN": 0.11, "HISS": 0.1, "r²SCAN": 0.11}, "part_of_each_relaxation_energy_from_ions_beyond_the_cell_eV": 0.39, "states": [{"charge": 0, "net_spin_μB": 0, "structure_in_HSE06": "One Zr lies on a 6-fold site of Al, with 6 O at 2.00 to 2.19 Å. One Zr lies on a 6-fold site of Al, with 6 O at 2.00 to 2.19 Å. Those two atoms are 2.67 Å apart.", "relaxation_energy_eV": {"HSE06": 1.07, "DD-r²SCAN": 1.13, "HISS": 1.12, "r²SCAN": 1.06}, "phonon_energy_meV": {"HSE06": 50, "DD-r²SCAN": 53, "HISS": 53, "r²SCAN": 48}, "Huang_Rhys_factor": {"HSE06": 17.0, "DD-r²SCAN": 18.0, "HISS": 17.0, "r²SCAN": 18.0}}, {"charge": -1, "net_spin_μB": 1, "structure_in_HSE06": "One Zr lies on a 6-fold site of Al, with 6 O at 2.07 to 2.23 Å and 1 Zr at 2.56 Å. One Zr lies on a 6-fold site of Al, with 6 O at 2.07 to 2.23 Å and 1 Zr at 2.56 Å. Those two atoms are 2.56 Å apart.", "relaxation_energy_eV": {"HSE06": 1.05, "DD-r²SCAN": 1.11, "HISS": 1.09, "r²SCAN": 1.04}, "phonon_energy_meV": {"HSE06": 50, "DD-r²SCAN": 52, "HISS": 53, "r²SCAN": 47}, "Huang_Rhys_factor": {"HSE06": 17.0, "DD-r²SCAN": 17.0, "HISS": 17.0, "r²SCAN": 17.0}}], "electron_capture": {"reaction": "Zr_Al–Zr_Al(0) + e⁻ → Zr_Al–Zr_Al(-1)", "centre": "neutral", "energy_released_eV": {"HSE06": 1.55, "DD-r²SCAN": 2.49, "HISS": 2.13, "r²SCAN": 1.44}, "barrier_on_the_curves_eV": {"HSE06": 0.06, "r²SCAN": 0.04}, "Marcus's_barrier_eV": {"HSE06": 0.06, "DD-r²SCAN": 0.42, "HISS": 0.24, "r²SCAN": 0.04}, "emitted_light_eV": {"HSE06": 0.51, "DD-r²SCAN": 1.38, "HISS": 1.04, "r²SCAN": 0.4}, "its_width_at_0_K_eV": {"DD-r²SCAN": 0.66, "HISS": 0.66}, "absorbed_light_that_frees_the_carrier_eV": {"HSE06": 2.62, "DD-r²SCAN": 3.62, "HISS": 3.25, "r²SCAN": 2.5}, "doubts_on_the_cross_section": "The coupling along the line is very weak, as it is where symmetry forbids it, so other vibrations, or a band just past the edge, may carry the capture. With the coupling at Zr_Al–Zr_Al(0) instead, HSE06 gives 7.4e-23 cm².", "direct_multiphonon_cross_section_at_300_K_cm²": {"HSE06": 4.4e-21, "DD-r²SCAN": 6.7e-24, "HISS": 1.4e-22, "r²SCAN": 7.6e-21}, "its_range_among_the_hybrids_in_decades": 2.8, "in_HSE06": {"coupling_eV_per_u½Å": 0.0001, "coupling_taken_at": "Zr_Al–Zr_Al(-1)", "Sommerfeld_factor_at_300_K": 1.0, "coefficient_at_300_K_cm³_per_s": 8.4e-14, "cross_section_cm²": {"150 K": 5.4e-21, "450 K": 4.3e-21}, "its_activation_energy_near_300_K_eV": 0.0}}, "hole_capture": {"reaction": "Zr_Al–Zr_Al(-1) + h⁺ → Zr_Al–Zr_Al(0)", "centre": "attractive", "energy_released_eV": {"HSE06": 6.56, "DD-r²SCAN": 7.66, "HISS": 7.31, "r²SCAN": 5.71}, "barrier_rests_on_an_extended_curve_in": "HSE06, DD-r²SCAN, HISS and r²SCAN", "barrier_on_the_curves_eV": {"HSE06": "over 2.5", "DD-r²SCAN": "over 2.5", "HISS": "over 2.5", "r²SCAN": "over 2.5"}, "Marcus's_barrier_eV": {"HSE06": "over 2.5", "DD-r²SCAN": "over 2.5", "HISS": "over 2.5", "r²SCAN": "over 2.5"}, "emitted_light_eV": {"HSE06": 5.49, "DD-r²SCAN": 6.53, "HISS": 6.2, "r²SCAN": 4.65}, "its_width_at_0_K_eV": {"HSE06": 0.65, "DD-r²SCAN": 0.67, "HISS": 0.67, "r²SCAN": 0.64}, "absorbed_light_that_frees_the_carrier_eV": {"HSE06": 7.61, "DD-r²SCAN": 8.77, "HISS": 8.41, "r²SCAN": 6.75}, "doubts_on_the_cross_section": "In HSE06 the capture releases over three times its relaxation energy, where one vibration gives far too little, and other routes usually take over. An attractive centre often captures much faster through its hydrogen-like states.", "direct_multiphonon_cross_section_at_300_K_cm²": {"HSE06": "under 1e-24", "DD-r²SCAN": "under 1e-24", "HISS": "under 1e-24", "r²SCAN": "under 1e-24"}, "in_HSE06": {"coupling_eV_per_u½Å": 0.013, "coupling_taken_at": "Zr_Al–Zr_Al(0)", "Sommerfeld_factor_at_300_K": 15.0}}, "agreement_between_methods": {"the_level_lies": {"in the gap's upper half": "HSE06, DD-r²SCAN, HISS and r²SCAN"}, "the_lower_barrier_on_the_curves_is": {"the electron's": "HSE06, DD-r²SCAN, HISS and r²SCAN"}, "the_electron's_capture_is": {"inverted": "HSE06, DD-r²SCAN, HISS and r²SCAN"}, "the_hole's_capture_is": {"inverted": "HSE06, DD-r²SCAN, HISS and r²SCAN"}, "range_of_λ_among_the_hybrids_as_percent_of_its_mean": 6}, "atoms_in_HSE06": {"orbital_that_takes_the_carrier": "By Löwdin's projections at x = 0.5 and one k-point, which can make like atoms differ, it has 41% on Zr2 (mostly d) and 41% on Zr1 (mostly d), and 0% on the half of the atoms that is furthest from the defect.", "bonds_and_near_distances_that_change_most_Å_from_0_to_-1": ["Zr1–Zr2 2.66 → 2.56", "O1–Zr2 2.002 → 2.074", "O2–Zr1 2.002 → 2.074", "O6–Zr1 2.111 → 2.161", "O5–Zr2 2.111 → 2.161", "O8–Al1 1.885 → 1.846", "O7–Al2 1.885 → 1.846"], "columns": "atom | place at x = 0, in Å from the defect's middle | move to x = 1, in Å | moments at x = 0 and 1, in μB | Bader charges likewise", "nearest_atoms": ["Zr1 | 0.07 -1.30 0.29 | -0.05 0.04 -0.05 | 0.00 0.35 | 2.14 1.85", "Zr2 | -0.07 1.30 -0.29 | 0.05 -0.04 0.05 | 0.00 0.34 | 2.14 1.85", "O1 | -1.88 1.47 -1.12 | 0.00 0.01 0.01 | 0.00 0.02 | -1.62 -1.66", "O2 | 1.88 -1.47 1.12 | 0.00 -0.01 -0.01 | 0.00 0.02 | -1.62 -1.66", "O3 | 0.88 -0.22 -1.34 | 0.00 0.00 -0.06 | 0.00 0.03 | -1.58 -1.60", "O4 | -0.88 0.22 1.34 | 0.00 0.00 0.06 | 0.00 0.03 | -1.58 -1.60", "O5 | 1.06 2.87 -1.14 | 0.02 0.01 -0.02 | 0.00 0.01 | -1.66 -1.68", "O6 | -1.06 -2.87 1.14 | -0.02 -0.01 0.02 | 0.00 0.01 | -1.66 -1.68", "O7 | -1.51 -1.40 -1.15 | -0.05 -0.07 -0.06 | 0.00 0.03 | -1.65 -1.67", "O8 | 1.51 1.40 1.15 | 0.05 0.07 0.06 | 0.00 0.03 | -1.65 -1.67", "O9 | -0.82 2.73 1.19 | -0.01 0.01 0.03 | 0.00 0.00 | -1.67 -1.68", "O10 | 0.82 -2.73 -1.19 | 0.01 -0.01 -0.03 | 0.00 0.00 | -1.66 -1.68", "Al1 | 2.42 2.77 0.23 | -0.01 0.01 0.00 | 0.00 0.01 | 2.59 2.58", "Al2 | -2.42 -2.77 -0.23 | 0.01 -0.01 0.00 | 0.00 0.01 | 2.59 2.59"]}, "curves_in_HSE06": {"columns": "x | Q in u½Å | the cell's energy in eV above its own minimum, of Zr_Al–Zr_Al(0) | of Zr_Al–Zr_Al(-1). Brackets mark a point that the curve leaves out, as one charge's electrons are changing their state there or before it, and a dash one that wasn't obtained.", "points": ["-1.95 | -2.92 | 2.600 | –", "-1.43 | -2.14 | 1.401 | (3.423)", "-0.94 | -1.41 | 0.602 | 2.419", "-0.45 | -0.68 | 0.140 | 1.371", "0.00 | 0.00 | 0.000 | 0.652", "0.25 | 0.37 | 0.042 | 0.367", "0.50 | 0.75 | 0.169 | 0.164", "0.75 | 1.12 | 0.381 | 0.041", "1.00 | 1.50 | 0.675 | 0.000", "1.46 | 2.19 | 1.435 | 0.141", "1.95 | 2.92 | 2.547 | 0.600", "2.46 | 3.68 | (3.894) | 1.242", "3.26 | 4.88 | – | 2.861"]}, "host_crystal": {"primitive_cell_Å": ["-4.7596 0.0000 0.0000", "2.3798 -4.1219 0.0000", "-2.3798 1.3740 4.3321"], "supercell_matrix": [[-2, -3, -1], [0, 2, -1], [3, 0, -1]], "nearest_image_Å": 12.7, "means_over_directions_in_r²SCAN": {"optical_permittivity": 3.1, "static_permittivity": 10.1, "mean_longitudinal_optical_phonon_meV": 108}, "masses_of_one_band_and_valley_in_HSE06": {"electron": {"density_of_states": 0.38, "harmonic_mean": 0.38}, "hole": {"density_of_states": 2.1, "harmonic_mean": 0.9}}}, "notes_on_the_results": {"notes_with_values_in_HSE06_unless_they_name_another_method": ["In the search for starts Zr_Al–Zr_Al(0) had another spin within 0.1 eV, so its spin is undecided.", "At its own structure Zr_Al–Zr_Al(0) has a lower electronic state than the one whose values are given: by 0.06 eV in DD-r²SCAN (net spin 0 μB), 0.02 eV in HISS (net spin 0 μB) and 0.06 eV in r²SCAN (net spin 0 μB).", "At the other charge's structure Zr_Al–Zr_Al(0) has a lower electronic state than the one whose values are given: by 0.17 eV in HSE06 (net spin 2 μB), 0.28 eV in DD-r²SCAN (net spin 2 μB), 0.18 eV in HISS (net spin 2 μB) and 0.26 eV in r²SCAN (net spin 2 μB)."]}, "run_times": ["HSE06 relaxation and search for lower electronic states in our DFT code, 3 runs (190 atoms): 46 to 60 s each on one H100.", "HSE06 in our DFT code: both charges' relaxations, the points of both curves, and the searches for lower electronic states (190 atoms): 255 s on one H100.", "HSE06 relaxation of the perfect supercell, and band edges in the primitive cell, in our DFT code (190 atoms): 22 s on one H200.", "HSE06 electron–phonon couplings with the band edges in our DFT code (190 atoms): 119 s on one H100.", "DD-r²SCAN in our DFT code: both charges' relaxations, the points of both curves, and the searches for lower electronic states (190 atoms): 549 s on one H100.", "DD-r²SCAN relaxation of the perfect supercell, and band edges in the primitive cell, in our DFT code (190 atoms): 14 s on one H200.", "HISS in our DFT code: both charges' relaxations, the points of both curves, and the searches for lower electronic states (190 atoms): 644 s on one H100.", "HISS relaxation of the perfect supercell, and band edges in the primitive cell, in our DFT code (190 atoms): 28 s on one H200.", "r²SCAN in our DFT code: both charges' relaxations, the points of both curves, and the searches for lower electronic states (190 atoms): 1,637 s on 32 vCPUs (Intel Xeon 6975P-C).", "r²SCAN relaxation of the perfect supercell, and band edges in the primitive cell, in our DFT code (190 atoms): 12 s on 32 vCPUs (AMD EPYC)."]}